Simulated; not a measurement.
{"formula": "LaNiRhGa", "space_group": "R3m", "property": "Bader charges", "method": {"name": "r²SCAN, with Bader's analysis of the density", "program": "our DFT code", "known_error": "In our tests on over 100 crystals, our DFT code's and VASP's mean charges of an element differed by 0.01 e in the median, and by about 0.3 e at most, in perchlorates, where our DFT code's match a calculation with all the electrons."}, "notes": ["A Bader charge is not an oxidation state: in a salt it's usually smaller, and in an alloy it also counts how the atoms share the space.", "Our own script averages the atoms' charges, and gives any maximum of the density on a bond between two like atoms of a non-metal or metalloid to those atoms.", "Electrons between the atoms, as in an electride, count as an atom's unless the density has a maximum there."], "values": {"mean_charges_e": {"La": 1.45, "Ni": -0.46, "Rh": -1.05, "Ga": 0.06}, "mean_basin_volumes_Å3": {"La": 22.6, "Ni": 16.1, "Rh": 21.4, "Ga": 16.6}}, "structure": {"cell": {"a": 4.262, "c": 14.633}, "sites": [["La", "3a", 0, 0, 0], ["Ni", "3a", 0, 0, 0.1937], ["Rh", "3a", 0, 0, 0.7971], ["Ga", "3a", 0, 0, 0.498]], "relaxed_in": "r²SCAN", "starting_structure": "a calculated one from the Alexandria database"}, "ground_state": {"method": "r²SCAN", "program": "our DFT code", "energy_above_hull_meV_per_atom": 49, "magnetic_order": "none"}, "run_times": {"this_property": ["Our DFT code, r²SCAN single point with Bader charges (4 atoms, 3,125 k-points): 33 s on 4 vCPUs (AMD EPYC)."]}}